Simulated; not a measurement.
{"material": "Ge/In₀.₀₆₂₅Al₀.₁₈₇₅Ga₀.₇₅As₀.₇₅P₀.₂₅ on Ge(110)", "family": "junctions between semiconductors of different families", "design": {"substrate": "Ge", "face": "110", "first": "Ge", "second": "In0.0625Al0.1875Ga0.75As0.75P0.25"}, "junction": "Ge/In₀.₀₆₂₅Al₀.₁₈₇₅Ga₀.₇₅As₀.₇₅P₀.₂₅ on Ge(110)", "substrate": "Ge", "face": "110", "method": "VASP. Each layer is strained to the substrate's lattice and relaxed in r²SCAN+rVV10. Its band edges are HSE06's, plus the shift that spin–orbit coupling gives the valence edge in r²SCAN. A superlattice of the two, relaxed in r²SCAN, lines them up. An alloy's conduction edge is the centre of its lowest unfolded valley. Its valence edge comes from the centre of its cell's three top levels, split again by the standard three-band formula, with its parents' calculated splitting under this strain and the cell's own strength of spin–orbit coupling.", "check_against_measurements": {"summary": "Against 14 measured junctions between families, the barrier for holes missed by 0.38 eV on average and by up to 0.75. Ten have germanium or its tin alloy as one side, six of them from one laboratory, and all ten steps came out too large in size. Only two join a III–V to a II–VI, and both came out about 0.2 eV too small. The other two, with silicon and copper chloride, came out 0.6 eV too small, and silicon-rich layers were left out of these rules after that was seen. Ten were measured on (001), where the offset depends on the interface's make-up, and all were calculated on (110). Barriers for electrons missed by 0.34 on average, their changes were no better than predicting none, and the gaps weren't scored.", "properties": {"barrier for holes": {"bar": "missed, with values 0.38 eV off on average against a bar of 0.34, though its error in a change is 0.17 where predicting no change has 0.49", "least_change_taken_as_resolved": "0.65 eV"}}, "failed": {"barrier for electrons": "an error in a change of 0.34 eV, against a bar of 0.17 and 0.33 for predicting no change"}}, "limits": "The atoms are at rest and the interfaces abrupt. Each layer is taken as coherent and uniform, whether or not it could be grown so. This method's gaps are mostly too small, by up to about 0.3 eV in cubic III–V compounds, 0.5 in cubic II–VI ones and 0.9 in ZnO, so it can close a narrow gap that is really open. Real interfaces between families mix and dope each other, which is left out. Against the centre of the top levels in cells of 256 atoms, in r²SCAN without spin–orbit coupling, an alloy's valence edge was mostly within 0.04 eV, but up to 0.12 too low in alloys of very unlike anions, whose highest, partly localised level lay up to 0.18 above it. The small cell also mixes the valleys, so the conduction edge can lie 0.3 eV above the cell's lowest level, and is then uncertain by about 0.1.", "definition": "A barrier is the step in energy that a carrier meets in passing from the first layer into the second, as the mean of the superlattice's two interfaces. For electrons it is the second layer's conduction edge less the first's, and for holes the first layer's valence edge less the second's.", "barriers_eV": {"HSE06": {"electrons": 0.162, "holes": 0.785}, "HSE06 with spin–orbit coupling": {"electrons": 0.162, "holes": 0.803}}, "alignment_as_calculated": "of type I, with both carriers in the first layer, though its smaller barrier is near enough to zero for the method's error to change the type", "first_layer": {"material": "Ge", "cell": "four atoms", "unstrained_a_by_Vegards_law_A": 5.65, "mean_strain_in_plane_percent": 0.0, "strain_along_growth_axis_percent": -0.0, "mean_tensile_stress_in_plane_GPa": -0.1, "mean_bond_lengths_A": {"Ge–Ge": 2.447}, "band_gap_eV": {"HSE06": 0.812, "HSE06 with spin–orbit coupling": 0.716}, "HSE06_valleys_above_conduction_edge_eV": {"L": [-0.0, -0.0, 0.0, 0.0], "Γ": [0.09], "Δ": [0.24, 0.24, 0.24], "X": [0.44, 0.44, 0.44]}, "r2SCAN_splitting_of_top_two_valence_bands_eV": 0.0, "structure_before_relaxing": {"cell_A": [[3.995, 0.0, 0.0], [0.0, 5.65, 0.0], [0.0, 0.0, 3.995]], "symbols": ["Ge", "Ge", "Ge", "Ge"], "positions_A": [[0.0, 0.0, 0.999], [0.0, 1.412, 2.996], [1.998, 2.825, 2.996], [1.998, 4.238, 0.999]]}, "structure_after_relaxing": {"cell_A": [[3.995, 0.0, 0.0], [0.0, 5.65, 0.0], [0.0, 0.0, 3.995]], "symbols": ["Ge", "Ge", "Ge", "Ge"], "positions_A": [[0.0, 0.0, 0.999], [0.0, 1.412, 2.996], [1.998, 2.825, 2.996], [1.998, 4.238, 0.999]]}}, "second_layer": {"material": "In0.0625Al0.1875Ga0.75As0.75P0.25", "cell": "one special quasirandom structure of 32 atoms", "unstrained_a_by_Vegards_law_A": 5.628, "mean_strain_in_plane_percent": 0.39, "strain_along_growth_axis_percent": -0.26, "mean_tensile_stress_in_plane_GPa": 0.7, "mean_bond_lengths_A": {"Al–As": 2.447, "Al–P": 2.391, "Ga–As": 2.45, "Ga–P": 2.386, "In–As": 2.582, "In–P": 2.514}, "band_gap_eV": {"HSE06": 1.759, "HSE06 with spin–orbit coupling": 1.681}, "HSE06_valleys_above_conduction_edge_eV": {"Γ": [0.0], "L": [0.22, 0.18, 0.27, 0.25], "X": [0.29, 0.27, 0.3], "Δ": [0.29, 0.29, 0.29]}, "splitting_of_top_two_valence_bands_from_its_parents_under_this_strain_eV": 0.03, "small_cells_own_highest_level_above_the_valence_edge_eV": 0.024, "structure_before_relaxing": {"cell_A": [[7.99, 0.0, 0.0], [0.0, 11.3, 0.0], [0.0, 0.0, 7.941]], "symbols": ["Al", "As", "Ga", "As", "Ga", "As", "In", "As", "Al", "As", "Ga", "As", "Ga", "As", "Ga", "As", "Ga", "P", "Ga", "P", "Ga", "P", "Ga", "As", "Al", "P", "Ga", "As", "Ga", "As", "Ga", "As"], "positions_A": [[0.0, 0.0, 0.993], [0.0, 1.412, 2.978], [1.998, 2.825, 2.978], [1.998, 4.238, 0.993], [0.0, 0.0, 4.963], [0.0, 1.412, 6.948], [1.998, 2.825, 6.948], [1.998, 4.238, 4.963], [0.0, 5.65, 0.993], [0.0, 7.062, 2.978], [1.998, 8.475, 2.978], [1.998, 9.888, 0.993], [0.0, 5.65, 4.963], [0.0, 7.062, 6.948], [1.998, 8.475, 6.948], [1.998, 9.888, 4.963], [3.995, 0.0, 0.993], [3.995, 1.412, 2.978], [5.993, 2.825, 2.978], [5.993, 4.238, 0.993], [3.995, 0.0, 4.963], [3.995, 1.412, 6.948], [5.993, 2.825, 6.948], [5.993, 4.238, 4.963], [3.995, 5.65, 0.993], [3.995, 7.062, 2.978], [5.993, 8.475, 2.978], [5.993, 9.888, 0.993], [3.995, 5.65, 4.963], [3.995, 7.062, 6.948], [5.993, 8.475, 6.948], [5.993, 9.888, 4.963]]}, "structure_after_relaxing": {"cell_A": [[7.99, 0.0, 0.0], [0.0, 11.3, 0.0], [0.0, 0.0, 7.939]], "symbols": ["Al", "As", "Ga", "As", "Ga", "As", "In", "As", "Al", "As", "Ga", "As", "Ga", "As", "Ga", "As", "Ga", "P", "Ga", "P", "Ga", "P", "Ga", "As", "Al", "P", "Ga", "As", "Ga", "As", "Ga", "As"], "positions_A": [[-0.012, -0.036, 1.016], [-0.003, 1.431, 2.969], [2.049, 2.794, 2.978], [2.013, 4.321, 1.094], [-0.016, -0.025, 4.934], [-0.103, 1.343, 6.953], [2.041, 2.797, 6.952], [2.017, 4.314, 4.869], [-0.067, 5.606, 1.009], [-0.021, 7.079, 2.962], [2.053, 8.442, 2.971], [2.022, 9.902, 1.0], [-0.021, 5.656, 4.941], [-0.008, 7.053, 6.956], [2.01, 8.474, 6.949], [2.025, 9.904, 4.953], [4.016, 0.042, 1.009], [4.004, 1.425, 2.971], [5.946, 2.821, 2.94], [5.967, 4.221, 0.999], [4.023, 0.058, 4.948], [4.093, 1.344, 6.955], [5.936, 2.824, 6.985], [5.968, 4.23, 4.956], [4.054, 5.661, 1.048], [4.015, 7.073, 2.966], [5.938, 8.446, 2.981], [5.975, 9.877, 1.016], [4.013, 5.71, 4.902], [4.004, 7.05, 6.954], [5.982, 8.484, 6.943], [5.973, 9.882, 4.94]]}}, "superlattice_before_relaxing": {"cell_A": [[7.99, 0.0, 0.0], [0.0, 11.3, 0.0], [0.0, 0.0, 31.858]], "symbols": ["Ge", "Ge", "Ge", "Ge", "Ge", "Ge", "Ge", "Ge", "Ge", "Ge", "Ge", "Ge", "Ge", "Ge", "Ge", "Ge", "Ge", "Ge", "Ge", "Ge", "Ge", "Ge", "Ge", "Ge", "Ge", "Ge", "Ge", "Ge", "Ge", "Ge", "Ge", "Ge", "Ge", "Ge", "Ge", "Ge", "Ge", "Ge", "Ge", "Ge", "Ge", "Ge", "Ge", "Ge", "Ge", "Ge", "Ge", "Ge", "Ge", "Ge", "Ge", "Ge", "Ge", "Ge", "Ge", "Ge", "Ge", "Ge", "Ge", "Ge", "Ge", "Ge", "Ge", "Ge", "Al", "As", "Ga", "As", "Ga", "As", "In", "As", "Al", "As", "Ga", "As", "Ga", "As", "Ga", "As", "Ga", "P", "Ga", "P", "Ga", "P", "Ga", "As", "Al", "P", "Ga", "As", "Ga", "As", "Ga", "As", "Al", "As", "Ga", "As", "Ga", "As", "In", "As", "Al", "As", "Ga", "As", "Ga", "As", "Ga", "As", "Ga", "P", "Ga", "P", "Ga", "P", "Ga", "As", "Al", "P", "Ga", "As", "Ga", "As", "Ga", "As"], "positions_A": [[7.99, 0.0, 0.999], [7.99, 1.412, 2.996], [1.998, 2.825, 2.996], [1.998, 4.238, 0.999], [7.99, 0.0, 4.994], [7.99, 1.412, 6.992], [1.998, 2.825, 6.992], [1.998, 4.238, 4.994], [7.99, 0.0, 8.989], [7.99, 1.412, 10.987], [1.998, 2.825, 10.987], [1.998, 4.238, 8.989], [7.99, 0.0, 12.984], [7.99, 1.412, 14.982], [1.998, 2.825, 14.982], [1.998, 4.238, 12.984], [7.99, 5.65, 0.999], [7.99, 7.062, 2.996], [1.998, 8.475, 2.996], [1.998, 9.888, 0.999], [7.99, 5.65, 4.994], [7.99, 7.062, 6.992], [1.998, 8.475, 6.992], [1.998, 9.888, 4.994], [7.99, 5.65, 8.989], [7.99, 7.062, 10.987], [1.998, 8.475, 10.987], [1.998, 9.888, 8.989], [7.99, 5.65, 12.984], [7.99, 7.062, 14.982], [1.998, 8.475, 14.982], [1.998, 9.888, 12.984], [3.995, 0.0, 0.999], [3.995, 1.412, 2.996], [5.993, 2.825, 2.996], [5.993, 4.238, 0.999], [3.995, 0.0, 4.994], [3.995, 1.412, 6.992], [5.993, 2.825, 6.992], [5.993, 4.238, 4.994], [3.995, 0.0, 8.989], [3.995, 1.412, 10.987], [5.993, 2.825, 10.987], [5.993, 4.238, 8.989], [3.995, 0.0, 12.984], [3.995, 1.412, 14.982], [5.993, 2.825, 14.982], [5.993, 4.238, 12.984], [3.995, 5.65, 0.999], [3.995, 7.062, 2.996], [5.993, 8.475, 2.996], [5.993, 9.888, 0.999], [3.995, 5.65, 4.994], [3.995, 7.062, 6.992], [5.993, 8.475, 6.992], [5.993, 9.888, 4.994], [3.995, 5.65, 8.989], [3.995, 7.062, 10.987], [5.993, 8.475, 10.987], [5.993, 9.888, 8.989], [3.995, 5.65, 12.984], [3.995, 7.062, 14.982], [5.993, 8.475, 14.982], [5.993, 9.888, 12.984], [7.978, 11.264, 16.997], [7.987, 1.431, 18.949], [2.049, 2.794, 18.959], [2.013, 4.321, 17.075], [7.974, 11.275, 20.914], [7.887, 1.343, 22.933], [2.041, 2.797, 22.932], [2.017, 4.314, 20.85], [7.923, 5.606, 16.989], [7.97, 7.079, 18.943], [2.053, 8.442, 18.952], [2.022, 9.902, 16.981], [7.969, 5.656, 20.922], [7.982, 7.053, 22.937], [2.01, 8.474, 22.93], [2.025, 9.904, 20.934], [4.016, 0.042, 16.989], [4.004, 1.425, 18.951], [5.946, 2.821, 18.92], [5.967, 4.221, 16.979], [4.023, 0.058, 20.928], [4.093, 1.344, 22.936], [5.936, 2.824, 22.965], [5.968, 4.23, 20.937], [4.054, 5.661, 17.029], [4.015, 7.073, 18.946], [5.938, 8.446, 18.962], [5.975, 9.877, 16.996], [4.013, 5.71, 20.883], [4.004, 7.05, 22.934], [5.982, 8.484, 22.923], [5.973, 9.882, 20.921], [7.978, 11.264, 24.935], [7.987, 1.431, 26.888], [2.049, 2.794, 26.897], [2.013, 4.321, 25.013], [7.974, 11.275, 28.853], [7.887, 1.343, 30.872], [2.041, 2.797, 30.871], [2.017, 4.314, 28.788], [7.923, 5.606, 24.928], [7.97, 7.079, 26.882], [2.053, 8.442, 26.891], [2.022, 9.902, 24.919], [7.969, 5.656, 28.86], [7.982, 7.053, 30.875], [2.01, 8.474, 30.869], [2.025, 9.904, 28.872], [4.016, 0.042, 24.928], [4.004, 1.425, 26.89], [5.946, 2.821, 26.859], [5.967, 4.221, 24.918], [4.023, 0.058, 28.867], [4.093, 1.344, 30.875], [5.936, 2.824, 30.904], [5.968, 4.23, 28.875], [4.054, 5.661, 24.968], [4.015, 7.073, 26.885], [5.938, 8.446, 26.9], [5.975, 9.877, 24.935], [4.013, 5.71, 28.821], [4.004, 7.05, 30.873], [5.982, 8.484, 30.862], [5.973, 9.882, 28.859]]}, "superlattice_after_relaxing": {"cell_A": [[7.99, 0.0, 0.0], [0.0, 11.3, 0.0], [0.0, 0.0, 31.858]], "symbols": ["Ge", "Ge", "Ge", "Ge", "Ge", "Ge", "Ge", "Ge", "Ge", "Ge", "Ge", "Ge", "Ge", "Ge", "Ge", "Ge", "Ge", "Ge", "Ge", "Ge", "Ge", "Ge", "Ge", "Ge", "Ge", "Ge", "Ge", "Ge", "Ge", "Ge", "Ge", "Ge", "Ge", "Ge", "Ge", "Ge", "Ge", "Ge", "Ge", "Ge", "Ge", "Ge", "Ge", "Ge", "Ge", "Ge", "Ge", "Ge", "Ge", "Ge", "Ge", "Ge", "Ge", "Ge", "Ge", "Ge", "Ge", "Ge", "Ge", "Ge", "Ge", "Ge", "Ge", "Ge", "Al", "As", "Ga", "As", "Ga", "As", "In", "As", "Al", "As", "Ga", "As", "Ga", "As", "Ga", "As", "Ga", "P", "Ga", "P", "Ga", "P", "Ga", "As", "Al", "P", "Ga", "As", "Ga", "As", "Ga", "As", "Al", "As", "Ga", "As", "Ga", "As", "In", "As", "Al", "As", "Ga", "As", "Ga", "As", "Ga", "As", "Ga", "P", "Ga", "P", "Ga", "P", "Ga", "As", "Al", "P", "Ga", "As", "Ga", "As", "Ga", "As"], "positions_A": [[7.976, 0.005, 1.043], [7.99, 1.507, 2.988], [1.998, 2.922, 3.047], [2.001, 4.34, 1.082], [7.993, 0.095, 4.992], [7.991, 1.505, 6.995], [1.997, 2.916, 7.029], [1.997, 4.321, 5.04], [7.989, 0.09, 8.991], [7.992, 1.501, 10.987], [1.997, 2.916, 11.006], [1.998, 4.331, 9.015], [7.985, 0.112, 12.995], [7.985, 1.452, 15.038], [1.995, 2.856, 14.927], [1.995, 4.344, 12.989], [7.968, 5.695, 1.034], [7.981, 7.167, 2.994], [2.001, 8.574, 2.996], [2.003, 9.925, 0.958], [7.992, 5.739, 4.988], [7.989, 7.152, 6.989], [1.998, 8.565, 7.005], [1.996, 9.974, 5.003], [7.989, 5.742, 8.991], [7.99, 7.156, 10.985], [1.996, 8.572, 11.01], [1.998, 9.979, 9.005], [7.989, 5.761, 12.988], [7.978, 7.078, 15.043], [2.002, 8.483, 14.962], [1.991, 9.985, 13.017], [4.017, 0.03, 0.976], [3.996, 1.506, 2.96], [5.992, 2.921, 3.003], [5.984, 4.251, 0.955], [3.992, 0.093, 4.974], [3.993, 1.504, 6.985], [5.992, 2.917, 7.011], [5.993, 4.325, 5.008], [3.995, 0.093, 8.99], [3.992, 1.499, 10.997], [5.992, 2.911, 11.021], [5.991, 4.327, 9.016], [3.998, 0.095, 13.006], [3.998, 1.462, 15.036], [5.992, 2.889, 15.001], [5.993, 4.343, 13.015], [4.014, 5.703, 1.044], [4.004, 7.167, 3.006], [5.989, 8.578, 3.039], [5.993, 9.892, 0.995], [3.993, 5.735, 4.995], [3.996, 7.152, 6.993], [5.992, 8.568, 7.011], [5.993, 9.989, 5.023], [3.995, 5.745, 8.996], [3.994, 7.156, 10.993], [5.992, 8.567, 11.004], [5.991, 9.978, 9.007], [3.995, 5.752, 12.992], [4.006, 7.079, 15.039], [5.987, 8.505, 14.938], [5.997, 9.989, 12.995], [7.993, 11.241, 16.982], [7.984, 1.343, 18.972], [2.048, 2.695, 18.915], [2.012, 4.19, 16.976], [7.972, 11.183, 20.926], [7.888, 1.259, 22.934], [2.041, 2.715, 22.89], [2.016, 4.235, 20.798], [7.937, 5.544, 16.983], [7.976, 6.986, 18.954], [2.051, 8.344, 18.954], [2.019, 9.843, 17.009], [7.967, 5.573, 20.931], [7.984, 6.967, 22.941], [2.008, 8.387, 22.92], [2.025, 9.817, 20.927], [3.992, 0.023, 17.01], [4.004, 1.339, 18.995], [5.945, 2.731, 18.928], [5.975, 4.173, 17.012], [4.024, -0.031, 20.948], [4.093, 1.261, 22.939], [5.937, 2.737, 22.952], [5.967, 4.149, 20.932], [4.045, 5.597, 17.015], [4.01, 6.979, 18.951], [5.94, 8.355, 18.929], [5.97, 9.855, 16.99], [4.013, 5.627, 20.887], [4.001, 6.965, 22.934], [5.983, 8.393, 22.909], [5.972, 9.787, 20.9], [7.979, 11.18, 24.934], [7.985, 1.346, 26.885], [2.05, 2.703, 26.871], [2.013, 4.229, 24.983], [7.977, 11.164, 28.835], [7.905, 1.287, 30.825], [2.049, 2.769, 30.913], [2.023, 4.213, 28.77], [7.925, 5.516, 24.923], [7.971, 6.987, 26.877], [2.053, 8.346, 26.861], [2.021, 9.817, 24.902], [7.975, 5.547, 28.848], [7.993, 7.016, 30.824], [2.001, 8.458, 30.875], [2.029, 9.809, 28.828], [4.015, -0.044, 24.92], [4.007, 1.341, 26.872], [5.945, 2.739, 26.826], [5.968, 4.137, 24.894], [4.021, -0.04, 28.834], [4.085, 1.277, 30.821], [5.939, 2.751, 30.873], [5.966, 4.137, 28.835], [4.053, 5.569, 24.957], [4.016, 6.982, 26.87], [5.94, 8.354, 26.876], [5.976, 9.792, 24.915], [4.011, 5.614, 28.805], [3.995, 7.024, 30.828], [5.992, 8.451, 30.89], [5.97, 9.784, 28.836]]}, "run_times": ["r²SCAN+rVV10 relaxation of a strained layer in VASP, 2 runs (4 to 32 atoms): 65 to 2,137 s each on 16 vCPUs (AMD EPYC, Intel Xeon).", "r²SCAN and HSE06 levels of a strained layer in VASP, 2 runs (4 to 32 atoms): 246 to 1,685 s each on 16 vCPUs (AMD EPYC, Intel Xeon).", "r²SCAN levels of a strained layer, without and with spin–orbit coupling, in VASP, 2 runs (4 to 32 atoms): 62 to 683 s each on 16 vCPUs (AMD EPYC, Intel Xeon).", "r²SCAN relaxation of the superlattice in VASP (128 atoms): 2,164 s on 60 vCPUs (AMD EPYC)."]}